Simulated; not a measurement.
{"material": "amorphous Hf₀.₈Zr₀.₂O₁.₇₁N₀.₁₉ on GaN", "family": "amorphous insulators on GaN and silicon carbide", "design": {"channel": "GaN", "host": "Hf", "guest": "Zr", "share": 0.2, "nitrogen": 0.1}, "what": "one cell of amorphous Hf₀.₈Zr₀.₂O₁.₇₁N₀.₁₉", "formula": "Hf28Zr7N6O61", "method": "Quenched from the melt with the learned potential PET-MAD, which also gave the vibrations, and relaxed with its cell in r²SCAN (our DFT code). The gap with vibrations is from one snapshot, so its difference from the gap at rest is noisy. A gap is at Γ. It passes over one filled level for every 20 anions, and up to as many empty ones that are spread over fewer than ten atoms. The optical permittivity is from r²SCAN in VASP.", "check_against_measurements": {"summary": "Barriers for holes were compared with 18 photoemission values from three groups, mostly of simple oxides on GaN. A change of insulator within one group's values was 0.63 eV off, against 1.03 eV for predicting no change, but among the metal oxides alone it was hardly better than predicting no change. Barriers for electrons failed the same check (1.6 eV off, no better than no change), and oxynitrides, the interface's own dipole and the other properties are unchecked.", "properties": {"barrier for holes": {"bar": "missed, with an error in a change of 0.63 eV, where 0.5 was allowed and predicting no change gives 1.03", "least_change_taken_as_resolved": "0.65 eV"}}, "failed": {"barrier for electrons": "an error in a change of 1.63 eV, against a bar of 0.50 and 1.60 for predicting no change"}}, "known_limit": "Against 12 measured cases on GaN and SiC, ten of this method's conduction edges were within about 0.8 eV, as often high as low. MgO's was about 3 eV too low, and that of an oxide of Al and Ti 1.5 eV too high. So a change in the barrier for electrons between insulators was no better than predicting none.", "caveats": ["By our own rule, a cell is partly crystallised if its cations' strongest Bragg peak is over half a perfect crystal's. Glassy ones have 0.15 to 0.4 of it, and some lie between.", "The hybrid's gaps of these glasses can miss those of real films by about 2 eV either way. Silica's is 9.9 eV against a measured 8.9 (Afanas'ev and Stesmans, 2000), and MgO's barriers on GaN are 2.3 eV for holes and 0.1 for electrons, against a measured 1.2 and 2.8 (Supardan and colleagues, 2019)."], "quench_ps": 13.8, "partly_crystallised": false, "density_g_cm3": 7.837, "optical_permittivity_zz": 4.18, "gap_ev": {"r2scan": 3.797, "hse06": 4.712, "dielectric_dependent_pbe0": 5.374, "dielectric_dependent_pbe0_with_vibrations": 5.303}, "cations": {"Hf": {"anions_around": 6.214, "median_bond_angstrom": 2.114}, "Zr": {"anions_around": 6.143, "median_bond_angstrom": 2.127}}, "largest_force_left_ev_angstrom": 0.047, "structure_from_learned_potential": {"lattice_angstrom": [[11.268, 0.0, 0.0], [0.0, 11.268, 0.0], [0.0, 0.0, 11.268]], "sites_fractional": [["O", 0.2637, 0.2804, 0.4342], ["O", 0.169, 0.4217, 0.9697], ["Zr", 0.2421, 0.6712, 0.2416], ["O", 0.6338, 0.1453, 0.667], ["Hf", 0.5686, 0.5136, 0.8813], ["O", 0.8121, 0.8898, 0.6882], ["N", 0.5779, 0.3175, 0.8374], ["O", 0.0415, 0.8187, 0.9951], ["O", 0.8146, 0.7898, 0.4596], ["Zr", 0.9779, 0.9706, 0.6089], ["Hf", 0.5731, 0.3223, 0.6339], ["Hf", 0.4377, 0.2799, 0.1022], ["O", 0.3809, 0.493, 0.8994], ["O", 0.5293, 0.151, 0.4086], ["Hf", 0.0536, 0.7871, 0.8193], ["O", 0.0802, 0.5622, 0.5662], ["O", 0.5841, 0.8758, 0.6275], ["Hf", 0.9663, 0.6822, 0.4798], ["Zr", 0.8162, 0.986, 0.8437], ["O", 0.6351, 0.9697, 0.1391], ["O", 0.3137, 0.5435, 0.5595], ["O", 0.385, 0.2231, 0.9358], ["O", 0.4071, 0.6112, 0.3291], ["O", 0.2312, 0.8433, 0.7124], ["Hf", 0.5936, 0.0309, 0.5349], ["O", 0.5955, 0.6761, 0.4969], ["Hf", 0.5218, 0.055, 0.2537], ["Hf", 0.7479, 0.1168, 0.1004], ["O", 0.7979, 0.6388, 0.0919], ["O", 0.9598, 0.6229, 0.3183], ["O", 0.7005, 0.2966, 0.481], ["O", 0.5392, 0.4262, 0.0513], ["N", 0.8044, 0.0506, 0.507], ["O", 0.4469, 0.3936, 0.2599], ["Hf", 0.2384, 0.5773, 0.953], ["Hf", 0.3468, 0.3415, 0.8022], ["O", 0.3503, 0.6264, 0.1019], ["Hf", 0.0656, 0.4002, 0.6375], ["Hf", 0.7534, 0.286, 0.8572], ["Hf", 0.5131, 0.5683, 0.1676], ["Zr", 0.3364, 0.4439, 0.407], ["O", 0.6541, 0.6173, 0.729], ["Hf", 0.9918, 0.9433, 0.113], ["N", 0.8631, 0.839, 0.1847], ["O", 0.5928, 0.9266, 0.378], ["Zr", 0.8316, 0.9451, 0.3581], ["Hf", 0.6969, 0.7895, 0.0873], ["Hf", 0.4064, 0.8731, 0.7048], ["Hf", 0.2786, 0.1465, 0.5669], ["O", 0.2064, 0.3145, 0.6955], ["O", 0.171, 0.6427, 0.8016], ["O", 0.8452, 0.6109, 0.5931], ["O", 0.9753, 0.2928, 0.539], ["O", 0.3371, 0.8358, 0.2976], ["O", 0.4315, 0.7007, 0.7567], ["O", 0.9466, 0.474, 0.1261], ["O", 0.8939, 0.042, 0.0037], ["O", 0.448, 0.9736, 0.8399], ["N", 0.7492, 0.4709, 0.9105], ["O", 0.4763, 0.4588, 0.7105], ["O", 0.0035, 0.9271, 0.4216], ["O", 0.9963, 0.9556, 0.7934], ["Hf", 0.8249, 0.2189, 0.5835], ["Hf", 0.4785, 0.6105, 0.6175], ["O", 0.2695, 0.3103, 0.1499], ["Hf", 0.8339, 0.5429, 0.7648], ["O", 0.2008, 0.4996, 0.2935], ["O", 0.033, 0.7909, 0.6217], ["O", 0.751, 0.3649, 0.6868], ["O", 0.7988, 0.2801, 0.0396], ["O", 0.3742, 0.1167, 0.185], ["O", 0.9642, 0.4236, 0.7711], ["O", 0.5817, 0.6461, 0.0145], ["O", 0.1288, 0.6077, 0.1018], ["O", 0.8524, 0.0761, 0.2356], ["O", 0.8549, 0.1569, 0.7532], ["O", 0.5826, 0.7276, 0.2299], ["O", 0.6722, 0.4643, 0.2423], ["O", 0.2523, 0.058, 0.404], ["O", 0.1088, 0.799, 0.2158], ["Hf", 0.2119, 0.6968, 0.6032], ["Hf", 0.7233, 0.7532, 0.6119], ["O", 0.1609, 0.7389, 0.4337], ["O", 0.7317, 0.8596, 0.9325], ["O", 0.1226, 0.0738, 0.6077], ["N", 0.5999, 0.2064, 0.187], ["Hf", 0.4905, 0.7706, 0.3807], ["O", 0.4082, 0.0135, 0.5798], ["Hf", 0.172, 0.9091, 0.3487], ["Hf", 0.1155, 0.415, 0.1464], ["Zr", 0.5147, 0.1346, 0.8262], ["Hf", 0.7775, 0.4551, 0.0907], ["N", 0.4166, 0.2229, 0.6825], ["O", 0.6842, 0.1108, 0.9138], ["O", 0.0657, 0.2739, 0.2385], ["O", 0.9164, 0.6828, 0.8258], ["Hf", 0.6018, 0.3268, 0.3379], ["O", 0.1219, 0.027, 0.2125], ["O", 0.5044, 0.4103, 0.4822], ["Zr", 0.2087, 0.1809, 0.2677], ["Hf", 0.9612, 0.6749, 0.1552], ["O", 0.38, 0.7584, 0.5388]]}, "structure_after_r2scan": {"lattice_angstrom": [[11.216, -0.162, 0.127], [-0.162, 11.327, -0.003], [0.127, -0.003, 11.172]], "sites_fractional": [["O", 0.2563, 0.2835, 0.4383], ["O", 0.1701, 0.4228, 0.9661], ["Zr", 0.2408, 0.6722, 0.2435], ["O", 0.633, 0.1462, 0.6653], ["Hf", 0.5741, 0.5093, 0.8812], ["O", 0.8104, 0.8892, 0.6869], ["N", 0.5812, 0.3156, 0.8383], ["O", 0.0355, 0.821, 0.9991], ["O", 0.8098, 0.7884, 0.4567], ["Zr", 0.9747, 0.9671, 0.604], ["Hf", 0.5737, 0.3219, 0.6331], ["Hf", 0.4368, 0.2794, 0.1032], ["O", 0.385, 0.4868, 0.9046], ["O", 0.5224, 0.1459, 0.4118], ["Hf", 0.0569, 0.7915, 0.8217], ["O", 0.0749, 0.5665, 0.5595], ["O", 0.5819, 0.8748, 0.6304], ["Hf", 0.9677, 0.6923, 0.4725], ["Zr", 0.8153, 0.9879, 0.8421], ["O", 0.6355, 0.9688, 0.1449], ["O", 0.3072, 0.5396, 0.567], ["O", 0.3814, 0.2206, 0.9374], ["O", 0.4049, 0.6118, 0.3332], ["O", 0.2293, 0.8424, 0.7213], ["Hf", 0.5893, 0.0292, 0.5377], ["O", 0.5908, 0.675, 0.5016], ["Hf", 0.5142, 0.0536, 0.2555], ["Hf", 0.7473, 0.1172, 0.0988], ["O", 0.8017, 0.6403, 0.0878], ["O", 0.9728, 0.6312, 0.3104], ["O", 0.7, 0.2923, 0.4771], ["O", 0.5456, 0.4243, 0.0541], ["N", 0.8071, 0.0497, 0.5044], ["O", 0.4444, 0.3923, 0.2607], ["Hf", 0.245, 0.5787, 0.9499], ["Hf", 0.3398, 0.3389, 0.8057], ["O", 0.3551, 0.6259, 0.104], ["Hf", 0.0737, 0.4016, 0.6258], ["Hf", 0.757, 0.2874, 0.8559], ["Hf", 0.5127, 0.5668, 0.169], ["Zr", 0.3347, 0.4459, 0.4088], ["O", 0.6528, 0.6151, 0.7314], ["Hf", 0.9867, 0.9535, 0.1155], ["N", 0.864, 0.8381, 0.1867], ["O", 0.6006, 0.9267, 0.3796], ["Zr", 0.8169, 0.9419, 0.3552], ["Hf", 0.6991, 0.7867, 0.0891], ["Hf", 0.4058, 0.8723, 0.7131], ["Hf", 0.2786, 0.1468, 0.5672], ["O", 0.2043, 0.3105, 0.6945], ["O", 0.1695, 0.6411, 0.8019], ["O", 0.8432, 0.6163, 0.5889], ["O", 0.9792, 0.2934, 0.5317], ["O", 0.3464, 0.8415, 0.3008], ["O", 0.427, 0.7003, 0.7673], ["O", 0.9482, 0.4772, 0.1222], ["O", 0.8951, 0.0454, 0.999], ["O", 0.4453, 0.9732, 0.8482], ["N", 0.7545, 0.4708, 0.9071], ["O", 0.4752, 0.4549, 0.7113], ["O", 0.0012, 0.9134, 0.4192], ["O", 0.9941, 0.9537, 0.7913], ["Hf", 0.8264, 0.2194, 0.5792], ["Hf", 0.4731, 0.6103, 0.627], ["O", 0.2668, 0.3115, 0.1471], ["Hf", 0.8418, 0.5419, 0.7576], ["O", 0.2005, 0.4984, 0.2935], ["O", 0.0358, 0.7919, 0.6211], ["O", 0.7536, 0.365, 0.682], ["O", 0.7987, 0.2823, 0.0399], ["O", 0.3706, 0.12, 0.1857], ["O", 0.9693, 0.424, 0.7603], ["O", 0.5861, 0.6427, 0.0156], ["O", 0.1349, 0.6099, 0.0986], ["O", 0.8585, 0.0705, 0.2282], ["O", 0.8548, 0.1581, 0.7491], ["O", 0.5858, 0.7246, 0.2333], ["O", 0.6739, 0.4638, 0.2453], ["O", 0.2565, 0.0605, 0.4031], ["O", 0.1216, 0.8045, 0.2095], ["Hf", 0.2076, 0.6969, 0.6047], ["Hf", 0.721, 0.7506, 0.6129], ["O", 0.166, 0.7413, 0.4309], ["O", 0.73, 0.8609, 0.9332], ["O", 0.1217, 0.0714, 0.6061], ["N", 0.5981, 0.204, 0.1881], ["Hf", 0.4909, 0.7698, 0.3839], ["O", 0.4064, 0.0107, 0.5863], ["Hf", 0.1738, 0.911, 0.3463], ["Hf", 0.1143, 0.4158, 0.1462], ["Zr", 0.5114, 0.1364, 0.8286], ["Hf", 0.7784, 0.4572, 0.0892], ["N", 0.4148, 0.2211, 0.687], ["O", 0.6828, 0.1106, 0.9158], ["O", 0.0617, 0.276, 0.2408], ["O", 0.9197, 0.6819, 0.824], ["Hf", 0.5998, 0.3267, 0.3383], ["O", 0.1199, 0.0319, 0.2159], ["O", 0.5005, 0.4049, 0.4822], ["Zr", 0.2043, 0.1855, 0.2704], ["Hf", 0.9665, 0.6808, 0.1439], ["O", 0.3784, 0.7557, 0.5455]]}, "run_times": ["r²SCAN and HSE06 on the channel's crystal in our DFT code (4 atoms): 11 s on 16 vCPUs (Intel Xeon).", "melt, quench and vibrations of the glass with PET-MAD, 6 runs (102 atoms): 1,364 to 1,924 s each on 4 vCPUs (AMD EPYC, Intel Xeon).", "r²SCAN relaxation of the glass in our DFT code, 6 runs (102 atoms): 224 to 670 s each on 16 vCPUs (Intel Xeon).", "levels of the glass in our DFT code, once with HSE06 and twice with dielectric-dependent PBE0, 6 runs (102 atoms): 634 to 1,462 s each on 16 vCPUs (Intel Xeon).", "melt and quench of the insulator on the channel with PET-MAD, 10 runs (281 atoms): 1,383 to 2,336 s each on 16 vCPUs (AMD EPYC, Intel Xeon).", "r²SCAN relaxation of the stack in our DFT code, 10 runs (371 atoms): 406 to 1,222 s each on 16 vCPUs (Intel Xeon)."]}